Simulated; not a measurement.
{"formula": "SrAl4S7", "space_group": "Pmn2_1", "property": "orbital make-up of the electronic states", "method": {"name": "r²SCAN, with Löwdin's projections of the states", "program": "our DFT code", "known_error": "In our tests on 61 crystals, our DFT code and VASP agreed within 0.05 eV on a centre and 1 point on a share nine times in ten, but another choice of orbitals often changes a share by 10 to 60% of itself, and typically moves a centre by 0.1 eV, or by 0.3 for an early metal's d and 0.7 for a metal's p."}, "notes": ["Our DFT code projects the states on free atoms' orbitals, made orthogonal by Löwdin's method, and our own script averages over energy, so counts and shares are approximate.", "A shell's centre is the mean energy of the middle 80% of its filled states, over all its element's atoms, and its marks are the means around their 10% and 90% points. Its count includes its share of the bonds, so a formally empty shell has one too.", "Energies are from the valence-band top, and states are counted down to −17 eV. A shell may have gaps between its marks, so its centre is a mean and needn't be a level. Weight in a distant band can pull a mark far out, and the centre too.", "The shares of the highest filled and the lowest empty state are means over any states that are degenerate with them. Those within 0.3 eV can differ, since a flatter band nearby can outweigh that state.", "The empty d shell of Sr is projected on for the shares, and not for the counts.", "The d shell of Sr is wide enough to take in part of the neighbours' states, so its weight in the filled states can be too high.", "The remaining notes are on the crystal's structure and ground state.", "The gap in r²SCAN is typically 20 to 30% too narrow, by our tests."], "caution": "Some of these results are doubtful; see the notes after them.", "values": {"filled_shells": {"Al 3p": {"electrons_per_atom": 1.6, "centre_eV": null, "lower_mark_eV": null, "upper_mark_eV": -1.4}, "S 3p": {"electrons_per_atom": 4.9, "centre_eV": -1.88, "lower_mark_eV": -4.5, "upper_mark_eV": -0.3}}, "shares_within_0.3_eV_of_the_valence_band_top_percent": {"S 3p": 92, "Sr 4d": 3, "Al 3p": 2, "the rest": 3}, "shares_within_0.3_eV_of_the_conduction_band_bottom_percent": {"Sr 4d": 27, "Al 3p": 25, "S 3p": 8, "the rest": 40}, "shares_of_the_highest_filled_state_percent": {"S 3p": 91, "Sr 4d": 4, "Al 3p": 2, "the rest": 3}, "shares_of_the_lowest_empty_state_percent": {"Sr 4d": 30, "Al 3p": 22, "S 3p": 9, "the rest": 40}}, "structure": {"cell": {"a": 14.989, "b": 6.253, "c": 5.93}, "sites": [["Sr", "2a", 0, 0.1087, 0], ["Al", "4b", 0.1196, 0.662, 0.3215], ["Al", "4b", 0.248, 0.1774, 0.3348], ["S", "2a", 0, 0.8427, 0.4415], ["S", "4b", 0.1164, 0.3177, 0.4188], ["S", "4b", 0.1196, 0.7047, 0.9458], ["S", "4b", 0.248, 0.826, 0.4465]], "relaxed_in": "r²SCAN", "starting_structure": "a calculated one from the Alexandria database"}, "ground_state": {"method": "r²SCAN", "program": "our DFT code", "energy_above_hull_meV_per_atom": 42, "magnetic_order": "none"}, "notes_on_the_results": {"notes": ["Part of Al 3p lies far down, among the s bands, which pull its lower mark down to −12.3 eV, and can pull its centre too, which comes out at −5.93 eV, so neither is given as a value.", "The rest of the states lies in shells that aren't named, such as most elements' outer s, or in no orbital, as between the atoms. At the conduction-band bottom it is so large that the named shells are a poor description. Most metals' empty p shells aren't projected on, so their neighbours' counts and shares take in part of that weight."]}, "run_times": {"this_property": ["Our DFT code, r²SCAN single point with density of states, 2 runs (24 atoms, 60 k-points, 360-point k-mesh for the density of states): 83 to 94 s each on 16 vCPUs (AMD EPYC).", "Of these, the runs added for the analysis of the shells (methods run: r²SCAN) used 22 vCPU-minutes.", "Of these, the runs added for the analysis of the band edges (methods run: r²SCAN) used 25 vCPU-minutes.", "A calculation may also rest on runs that weren't added for it."]}}